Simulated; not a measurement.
{"formula": "CaLaPuN3", "space_group": "P2_1/m", "property": "electric field gradients and quadrupole couplings", "method": {"name": "r²SCAN", "program": "dft", "known_error": "In our tests on 74 crystals, none a known magnet or with a U, 83 quadrupole couplings lay typically 10% from the measured ones, but small ones can be far off, and in four salts with nearly degenerate d orbitals Fe's Mössbauer splittings were mostly 1.6 to 3 times too large."}, "notes": ["The gradients are for atoms at rest. Vzz is the tensor's principal value of largest size. A coupling is the size of eQVzz/h, for the isotope's tabulated quadrupole moment Q (Stone, IAEA, INDC(NDS)-0833, 2021). A site's number counts its element's sites in the structure's order.", "Spin–orbit coupling is left out, which can move the gradients at and beside Pu. In our tests it moved some heavy elements' by next to nothing, and Bi's in Bi₂Se₃ by over half.", "The gradients are those of the magnetic state, whose order, uneven filling of the orbitals or slight distortion can give a site a gradient or an asymmetry that the structure's symmetry forbids. Where it makes a site's atoms differ, the largest is given. An NQR line leaves out the hyperfine field of that order, which would split it.", "The remaining notes are on the crystal's structure and ground state.", "A partly filled 5f shell has several states in r²SCAN, and a calculation can end in one that is up to 0.1 eV per atom above the lowest, with another gap and another ranking of the magnetic orders.", "r²SCAN puts the filled 5f levels of plutonium too high and the empty ones too low, so the real gap may be much wider than r²SCAN's.", "With spin–orbit coupling a gap in r²SCAN is usually too narrow, so it needn't be nearer the real one than the gap without.", "r²SCAN can choose the wrong magnetic order, or give one to a crystal that really has none."], "caution": "Some of these results are doubtful; see the notes after them.", "values": {"sites": {"Ca": {"Vzz_1e21_V_per_m2": -0.73, "asymmetry": 0.11, "isotope": "43Ca", "quadrupole_coupling_size_MHz": 0.717, "highest_NQR_line_MHz": 0.153}, "La": {"Vzz_1e21_V_per_m2": -7.98, "asymmetry": 0.27, "isotope": "139La", "quadrupole_coupling_size_MHz": 39.8, "highest_NQR_line_MHz": 8.45}, "Pu": {"Vzz_1e21_V_per_m2": null}, "N1": {"Vzz_1e21_V_per_m2": -1.3, "asymmetry": 0.98, "isotope": "14N", "quadrupole_coupling_size_MHz": 0.64, "highest_NQR_line_MHz": 0.638}, "N2": {"Vzz_1e21_V_per_m2": 1.19, "asymmetry": 0.37, "Vzz_axis": "at 74° to its shortest bond (to Pu)", "isotope": "14N", "quadrupole_coupling_size_MHz": 0.586, "highest_NQR_line_MHz": 0.493}, "N3": {"Vzz_1e21_V_per_m2": -0.91, "asymmetry": 0.32, "Vzz_axis": "along b", "isotope": "14N", "quadrupole_coupling_size_MHz": 0.449, "highest_NQR_line_MHz": 0.373}}}, "structure": {"cell": {"a": 6.182, "b": 3.601, "c": 8.811, "beta": 90.06}, "sites": [["Ca", "2e", 0.0846, 0.25, 0.3366], ["La", "2e", 0.408, 0.25, 0.6632], ["Pu", "2e", 0.7527, 0.25, 0.9967], ["N", "2e", 0.0814, 0.25, 0.8652], ["N", "2e", 0.4157, 0.25, 0.1341], ["N", "2e", 0.7398, 0.25, 0.4987]], "relaxed_in": "r²SCAN", "starting_structure": "a calculated one from the Alexandria database"}, "ground_state": {"method": "r²SCAN", "program": "dft", "energy_above_hull_meV_per_atom": 26, "magnetic_order": "ferromagnetic", "kind_of_order_is_decided_in_this_method": false}, "notes_on_the_results": {"notes": ["In 10²¹ V/m², Vzz comes out as +46.6 (asymmetry 0.04) at Pu. That isn't given as a value, since the f shell may be partly filled, and this calculation can't be relied on for which of its orbitals are filled.", "By Löwdin's projections, N1's p orbital along the axis of Vzz holds 1.36 electrons, and the two across it 1.34 each on average; N2's p orbital along the axis of Vzz holds 1.33 electrons, and the two across it 1.36 each on average; N3's p orbital along the axis of Vzz holds 1.42 electrons, and the two across it 1.39 each on average. These counts move charge from anions to cations, so they compare only between sites with like neighbours, and to about 0.03 electron. In our tests an imbalance of under 0.2 electron followed the gradient poorly.", "Where the asymmetry is near 1, Vzz's sign and axis say little.", "The remaining notes are on the crystal's structure and ground state.", "The ground state's moments on plutonium are the spins alone, without the orbital moments that spin–orbit coupling brings. The real moments on plutonium, and their order, may be quite different, or they may vanish.", "The magnetic order is undecided, since the lowest states are too close to rank with confidence.", "The gap depends on the order: in r²SCAN and on the same k-points, another state, with opposed spins and no net moment, has a gap that is 0.20 eV wider."]}, "run_times": {"this_property": ["r²SCAN single point with electric field gradients (12 atoms, 216 k-points, spin-polarised): 25 s on 16 vCPUs (AMD EPYC).", "r²SCAN single point (12 atoms, 216 k-points, spin-polarised): 46 s on 16 vCPUs (Intel Xeon).", "Together these used 19 vCPU-minutes."]}}